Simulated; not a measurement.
{"property": "XPS core-level shifts at a defect", "host": "monoclinic ZrO₂", "formula": "ZrO2", "space_group": "P2_1/c", "defect": "C on a site of O next to Cl on a site of O", "symbol": "C_O–Cl_O(-1)", "charge": -1, "series": ["Core-level shifts of C in monoclinic ZrO₂", "Core-level shifts of Cl in monoclinic ZrO₂", "Core-level shifts of the host's atoms around a guest on a site of O next to Cl on a site of O in monoclinic ZrO₂"], "method": "Every value is calculated by DFT, and not measured, in the plane-wave PAW program VASP 6.6.1. The cell has 144 sites, on a lattice from r²SCAN in our DFT code, with one mean-value k-point, a cutoff of 410 eV and the PAW files C, Cl_GW, O and Zr_sv. The start is the lowest state of this charge in an earlier search of many sites, shapes and spins, in r²SCAN and HSE06. Its relaxation is in the meta-GGA r²SCAN, as a closed shell. That state's bonds, charges and core levels are used to choose at most three atoms, within 5.5 Å of the defect. On that structure, r²SCAN, the screened hybrid HSE06 and the GGA PBEsol give each one's binding energy as the difference of two total energies (ΔSCF), without and with a whole core hole. Its electron leaves the cell, the valence electrons relax, and the atoms and the other core electrons are held. The hole has no spin, and there is no spin–orbit coupling. Such an energy holds a constant of the PAW file, so only its shift is given, from a reference in the same supercell. Our own code aligns each cell with the perfect one by its far atoms' core levels, and takes out the potential of a charged defect's images, as Kumagai and Oba's point charges (Phys. Rev. B 89, 195205) in the crystal's calculated static permittivity. Bader charges are from critic2, with the smooth valence density summed in the whole density's basins, so they can differ from all-electron ones. The warm-ups start from neutral atoms' density, which in a charged cell draws a harmless warning from VASP's mixer (BRMIX).", "definitions": "A positive shift is to a higher binding energy. It's that between two peaks of one sample, with one Fermi level, in the limit of few defects. A defect that moves the Fermi level also moves all the peaks together, which isn't counted. A charged defect's own potential is counted, with no screening by free carriers or by a nearby defect of the other sign. The initial-state part is from the Kohn–Sham core level in the ground state, and the screening part is the rest, which is negative where the electrons screen the hole better than at the reference. The final state is the one that an SCF with a closed shell reached, and there are no satellites, widths or intensities. Few atoms lie beside a dilute defect, so a shift doesn't show that its peak could be seen. A small v is a vacancy.", "lab_check": "This method missed its lab check, whose mark was a mean miss of 25%. On 36 shifts of a host's atom with one or two known bonds changed, r²SCAN's mean miss was 0.63 eV, or 56% of the measured shifts' mean size (59% in HSE06 and 52% in PBEsol). Of the 34 that were measured at 0.3 eV or more, it gave 33 the right sign and 1 almost no shift, but it gave the smaller shift of Si–H in silicon the wrong sign. All are lines of O, C, Si, Ge or As, so no metal's line was checked, and none was measured at a lone defect in a bulk crystal. They are of the same bond at a surface, at an interface or in a film, where its strain, screening and charge differ. Our shift was too large in 13 of the 14 where our defect was charged (mostly O–H), and too small in 15 of the 22 where it was neutral. On 6 shifts between two forms of a guest, mostly in heavily doped or implanted samples, r²SCAN's mean miss was 2.55 eV (89%), with every sign right. Most of that miss is from two shifts in SiO₂ between forms of opposite charge, which it made about 2.5 times too large.", "known_error": "In our tests in r²SCAN, a cell about twice as large moved 35 shifts at 16 charged defects by a mean 0.02 eV (1.5% of their mean size) and at most 0.08, and 12 shifts at 6 neutral ones by a mean 0.04 eV (6%) and at most 0.15, at a deep defect in silicon. A cutoff of 600 eV with harder PAW files for the light elements moved 20 shifts by a mean 0.01 eV (0.7%). Like atoms' core levels in the perfect cells differ by up to 0.04 eV, and mostly by under 0.01, so a shift of under 0.1 eV means little. Searching 61 defects again, with three times the random moves, found a lower state at 7 of their 183 stable charges (4%).", "notes": ["A list of an atom's neighbours stops at twelve or fourteen, and may skip mere contacts, so more atoms can lie within its range of lengths."], "lines": [{"line": "C 1s", "atom": "C1", "which": "the defect's own C", "neighbours_in_r²SCAN": "4 Zr at 2.14 to 2.19 Å and 2 O at 2.72 to 2.76 Å", "Bader_charge_in_r²SCAN_e": -1.79, "against": "the line of C_i(+4) in the same crystal", "note": "With the hole in the reference the lowest empty level lies only 0.03 eV in r²SCAN and 0.03 eV in PBEsol above the highest filled one, at this k-point. So some charge may have fallen towards that hole, or another final state may lie close by, and this shift is less sure.", "shift_eV": {"r²SCAN": -11.56, "HSE06": -12.01, "PBEsol": -10.66}, "agreement_between_methods": "The three methods agree on the sign. They span 1.35 eV, or 12% of their mean size.", "parts_in_r²SCAN_eV": {"initial_state": -9.89, "screening": -1.67}, "alignment_and_images_included_in_r²SCAN_eV": -0.77, "reference_sites_in_r²SCAN": [{"neighbours": "3 O at 1.28 to 1.29 Å and 3 Zr at 2.48 to 2.87 Å", "Bader_charge_e": 2.27}]}, {"line": "Cl 2p", "atom": "Cl2", "which": "the defect's own Cl", "neighbours_in_r²SCAN": "4 Zr at 2.43 to 2.93 Å, 7 O at 2.60 to 3.05 Å and 1 C at 2.82 Å", "Bader_charge_in_r²SCAN_e": -0.69, "against": "the line of Cl_O(+1) in the same crystal", "shift_eV": {"r²SCAN": -0.69, "HSE06": -0.72, "PBEsol": -0.64}, "agreement_between_methods": "The three methods agree on the sign. They span 0.08 eV, or 12% of their mean size.", "parts_in_r²SCAN_eV": {"initial_state": -0.59, "screening": -0.1}, "alignment_and_images_included_in_r²SCAN_eV": -0.28, "reference_sites_in_r²SCAN": [{"neighbours": "5 Zr at 2.43 to 3.29 Å and 9 O at 2.64 to 3.04 Å", "Bader_charge_e": -0.68}]}, {"line": "Zr 3d", "atom": "Zr6", "which": "the Zr whose bonds the defect changes most, or one of several such, which is on or near a site of its own, 2.2 Å from the nearest part of the defect", "neighbours_in_r²SCAN": "5 O at 2.12 to 2.22 Å, 1 C at 2.19 Å and 1 Cl at 2.43 Å", "Bader_charge_in_r²SCAN_e": 2.45, "against": "the line of Zr in the perfect crystal", "shift_eV": {"r²SCAN": -1.21, "HSE06": -1.29, "PBEsol": -1.12}, "agreement_between_methods": "The three methods agree on the sign. They span 0.17 eV, or 14% of their mean size.", "parts_in_r²SCAN_eV": {"initial_state": -0.81, "screening": -0.4}, "alignment_and_images_included_in_r²SCAN_eV": -0.06, "reference_sites_in_r²SCAN": [{"neighbours": "7 O at 2.05 to 2.27 Å", "Bader_charge_e": 2.66}]}], "structure_in_r²SCAN": {"shape": "One C lies on a 4-fold site of O, with 4 Zr at 2.14 to 2.19 Å and 2 O at 2.72 to 2.76 Å. One Cl lies 0.91 Å from a 3-fold site of O, with 4 Zr at 2.43 to 2.93 Å, 7 O at 2.60 to 3.05 Å and 1 C at 2.82 Å. Those two atoms are 2.82 Å apart. The site of O that holds C is of kind 1 of 2, which has 4 Zr at 2.15 to 2.27 Å in the perfect crystal. The site of O that holds Cl is of kind 2 of 2, which has 3 Zr at 2.05 to 2.16 Å in the perfect crystal.", "largest_force_eV_per_Å": 0.02, "triplet_above_the_closed_shell_at_this_structure_and_k_point_eV": 2.87, "nearest_and_most_shifted_atoms": {"columns": "atom, x, y and z (Å from the defect's middle), Bader charge (e), and initial-state shift (eV; C 1s, Cl 2p, O 1s and Zr 3d) from its own site in the perfect crystal, or for one of the defect's own atoms from its reference", "rows": ["C1 1.370 -0.108 0.307 -1.79 -9.89", "Cl2 -1.370 0.108 -0.307 -0.69 -0.59", "Zr3 -0.021 -1.249 1.463 +2.45 -0.73", "Zr4 2.502 -1.589 -0.791 +2.53 -0.72", "Zr5 2.122 1.341 1.734 +2.52 -0.71", "Zr6 0.595 1.088 -1.354 +2.45 -0.81", "Zr7 -2.794 -1.831 -0.845 +2.57 -0.11", "O8 -3.837 -0.174 0.451 -1.34 -0.24", "O9 -1.378 0.113 2.317 -1.30 -0.32", "O10 -1.212 2.320 -1.743 -1.30 -0.38", "O11 1.045 2.583 0.095 -1.35 -0.19", "O12 2.022 -0.156 -2.375 -1.36 -0.18", "O13 -3.317 -0.257 -2.233 -1.35 -0.09", "O14 1.057 -0.195 3.079 -1.35 -0.10", "O15 0.977 -2.871 0.204 -1.36 -0.22", "O16 -1.827 -2.393 0.965 -1.31 -0.15", "O17 3.770 -3.180 -1.576 -1.30 -0.40", "Zr18 -5.319 -1.247 1.433 +2.65 -0.30"]}, "references": {"C_i(+4)": "One C lies between the sites, with 3 O at 1.28 to 1.29 Å and 3 Zr at 2.48 to 2.87 Å.", "Cl_O(+1)": "One Cl lies 0.68 Å from a 3-fold site of O, with 3 Zr at 2.43 to 2.63 Å and 9 O at 2.64 to 3.04 Å. The site of O that holds Cl is of kind 2 of 2, which has 3 Zr at 2.05 to 2.16 Å in the perfect crystal."}, "primitive_cell_Å": ["5.1534 0.0000 -0.0098", "0.0000 5.2249 0.0000", "-0.8617 0.0000 5.2606"], "supercell_matrix": [[-1, -2, -1], [1, -2, 1], [-2, 1, 1]], "nearest_image_Å": 12.5}, "run_times": ["r²SCAN relaxation in VASP, with core levels and a triplet's single point, 3 runs (144 to 145 atoms): 816 to 2,804 s each on 16 vCPUs (AMD EPYC).", "r²SCAN relaxation of the perfect cell in VASP, with core levels and Bader charges (144 atoms): 405 s on 16 vCPUs (AMD EPYC).", "r²SCAN single point in VASP, and its Bader charges in critic2, 4 runs (144 to 145 atoms): 263 to 344 s each on 16 vCPUs (AMD EPYC).", "r²SCAN single points without a core hole and with each, in VASP, from a semilocal warm-up, 5 runs (144 to 145 atoms): 319 to 1,291 s each on 16 vCPUs (AMD EPYC, Intel Xeon).", "HSE06 single point without a core hole, in VASP, from a semilocal warm-up, 4 runs (144 to 145 atoms): 642 to 1,571 s each on 16 vCPUs (AMD EPYC, Intel Xeon).", "HSE06 single point with a core hole, in VASP, from a semilocal warm-up, 8 runs (144 to 145 atoms): 1,025 to 1,860 s each on 16 vCPUs (AMD EPYC).", "PBEsol single points without a core hole and with each, in VASP, from a semilocal warm-up, 5 runs (144 to 145 atoms): 167 to 1,008 s each on 16 vCPUs (AMD EPYC).", "PBEsol single point without a core hole, in VASP, from a semilocal warm-up (144 atoms): 140 s on 16 vCPUs (AMD EPYC)."]}